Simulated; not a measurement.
{"formula": "MnCo5Al6", "space_group": "Cmmm", "property": "phonon-limited electrical resistivity", "method": {"name": "An attempt at harmonic phonons and their coupling to each spin's electrons by linear response in PBEsol, without spin–orbit coupling, and then at the Boltzmann equation with the spins held as they came out, whose result our own script scales to the converged plasma energies", "program": "dft"}, "notes": ["Magnons and disorder of the spins are left out. They add to the resistivity and mix the two spins' currents, the more so the nearer the ordering temperature is, which isn't calculated here.", "These numbers are for spins that are held in order, which can itself make directions differ. If the real crystal orders only below 300 K, or not at all, then at 300 K its current isn't polarised, and any disordered moments may scatter more than the phonons do.", "It's in PBEsol since we don't run r²SCAN's linear response on magnets.", "The remaining notes are on the crystal's structure and ground state.", "r²SCAN puts the magnetic metals Cr, Fe and Co too low in energy beside many of their compounds, so one that has been made can seem unstable, most of all where that element is among its competing phases.", "r²SCAN can give a metal moments that are too large, or that the real one lacks, and can choose the wrong order."], "caution": "Some of these results are doubtful; see the notes after them.", "structure": {"cell": {"a": 4.011, "b": 12.053, "c": 5.843}, "sites": [["Mn", "2a", 0, 0, 0], ["Co", "2d", 0, 0, 0.5], ["Co", "4i", 0, 0.3372, 0], ["Co", "4j", 0, 0.334, 0.5], ["Al", "4l", 0, 0.5, 0.2656], ["Al", "8n", 0, 0.1712, 0.2563]], "relaxed_in": "r²SCAN", "starting_structure": "a calculated one from the Alexandria database"}, "values": {"resistivity_300K_microohm_cm": null}, "ground_state": {"method": "r²SCAN", "program": "dft", "energy_above_hull_meV_per_atom": 32, "magnetic_order": "ferrimagnetic"}, "notes_on_the_results": {"notes": ["No value is given. PBEsol loses or turns 62% of its moments, so the response would be of another state than the ground state's. Either state may be the real one.", "The run's numbers follow all the same. They may be far off.", "The DFT code relaxed the crystal again in PBEsol, starting from the ground state's magnetic order, where its volume is 3.0% smaller. The moments within its atoms' spheres are 69% below the ground state's, and its net moment is 1.06 μB per formula unit, against the ground state's 1.64. Linear response gave its harmonic phonons and their coupling to each spin's electrons, on a mesh that stands for a supercell 11 Å wide.", "With the spins held as they came out, the Boltzmann equation gives a perfect crystal 10.5 μΩ cm from phonons at 300 K, as the inverse of its mean conductivity. It is 11.4 along a, 10.6 along b and 9.61 along c. The mean free path, weighted by the current, is 42.8 nm.", "Carriers, in PBEsol: those of the majority spin have a plasma energy of 2.59 eV and 0.11 states per eV per atom, with λ = 0.047 and λ_tr = 0.074. Those of the minority have a plasma energy of 1.49 eV and 0.43 states per eV per atom, with λ = 0.74 and λ_tr = 0.64. λ_tr counts each collision by how much it turns the current.", "By Ziman's formula, each spin's conductivity goes as its plasma energy squared over λ_tr. If only phonons scatter, and no collision flips a spin, the current's spin polarisation is then +93%.", "By Drude's formula, the resistivity is scaled from the plasma energies on the Fermi surface's mesh to the converged ones. On half as many points along each axis of that mesh, it differs by up to 5%. For a spin that carries much of the current, the density of states on the mesh for the Fermi surface is 4% below the converged one, so λ is probably about as much too low. The phonons' own mesh wasn't refined. At q = (0, 1, 0), q = (0, 1, 0.5), q = (0.5, 0.5, 0) and q = (0.5, 0.5, 0.5) in the reciprocal axes of the cell that is given, where a distortion would double the primitive cell, the phonons are merely interpolated, so an instability there could be missed."], "on_the_method": {"known_error": "It leaves out magnons and disorder of the spins, and in our tests it gave 0.24 to 0.79 times the measured resistivities of seven magnets that are ordered at 300 K, and Fe's current a polarisation of 21%, against 77% measured in a film (arXiv:2412.20531). Those runs had passed the checks that this one failed."}}, "run_times": {"this_property": ["PBEsol single point (12 atoms, 72 k-points, spin-polarised): 8 s on 4 vCPUs (Intel Xeon).", "PBEsol single point (12 atoms, 648 k-points, spin-polarised): 14 s on 16 vCPUs (Intel Xeon).", "PBEsol relaxation (12 atoms, 270 k-points, spin-polarised, 6 steps): 26 s on 16 vCPUs (Intel Xeon).", "PBEsol DFPT electron–phonon coupling with its ground state and Boltzmann resistivity (12 atoms, 270 k-points, 10-point q-mesh, 5,120-point fine k- and q-mesh, spin-polarised): 53 min on 60 vCPUs (Intel Xeon).", "Together these used 54 vCPU-hours."]}}